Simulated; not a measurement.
{"formula": "LaTaO4", "space_group": "P2_1/c", "property": "barrier to an ion's migration", "of": {"ion": "O", "charge": -2, "mechanism": "interstitial", "path": "the easiest"}, "method": {"name": "r²SCAN in a supercell, on paths from nudged elastic bands in the learned potential PET-MAD", "program": "The DFT code, with UPET 0.3.1 and ASE 3.30 for the paths", "known_error": "For insulators' own interstitials we have compared only four barriers with measurements, and plain r²SCAN was 0.2 to 0.4 eV too low for F in three fluorites, and 0.06 for Ag in AgBr."}, "notes": ["The values leave out spin–orbit coupling.", "The remaining notes are on the crystal's structure and ground state.", "In a wide-gap oxide of Ti, V, Nb, Ta, Mo or W, the gap in r²SCAN is typically 0 to 15% below the measured edge of absorption, by our tests."], "structure": {"cell": {"a": 7.67, "b": 5.576, "c": 7.822, "beta": 101.4}, "sites": [["La", "4e", 0.1552, 0.2275, 0.4027], ["Ta", "4e", 0.3329, 0.7344, 0.197], ["O", "4e", 0.1183, 0.5171, 0.1686], ["O", "4e", 0.1649, -0.01, 0.1368], ["O", "4e", 0.332, 0.6662, 0.9479], ["O", "4e", 0.4474, 0.083, 0.7894]], "relaxed_in": "r²SCAN", "starting_structure": "a measured one from the Crystallography Open Database"}, "values": {"barrier_eV": null}, "ground_state": {"method": "r²SCAN", "program": "dft", "energy_above_hull_meV_per_atom": 0, "magnetic_order": "none"}, "notes_on_the_results": {"notes": ["No barrier is given, since with the charge of O as a simple ion, the supercell of one of the interstitial's forms has no gap left, so either that isn't its charge or the supercell is too small.", "The search ran in the learned potential PET-MAD, in a supercell of 48 atoms that repeats every 9.5 Å, with the crystal's lattice held. The interstitial is made by adding O²⁻, against a uniform background charge.", "As the potential relaxes it in this supercell, without DFT, the interstitial can rest in several forms. Form A is a pair of O atoms 2.44 Å apart that share one O4 site. Form B, which is 0.28 eV higher, is at (0.41, 0.26, 0.25), with 1 Ta at 2.03 Å and 1 O at 1.47 Å. Form C, which is 0.48 eV higher, is at (0.41, 0.55, 0.00), with 1 Ta at 2.05 Å and 1 O at 1.48 Å. Form D, which is 0.49 eV higher, is at (0.13, 0.62, 0.30), with 1 Ta at 2.08 Å and 1 O at 1.46 Å. Form E, which is 0.49 eV higher, is at (0.45, 0.40, 0.17), with 2 Ta at 2.10 to 2.18 Å and 1 O at 1.48 Å. Form F is 0.59 eV higher and G is 0.71 eV higher. In r²SCAN, form A is the lowest, and form B is 0.09 eV higher, form E is 0.73 eV higher, form C is 1.14 eV higher, form F is 6.09 eV higher, form D is 6.17 eV higher and form G is 6.31 eV higher. As DFT relaxed form C, an atom moved 1.0 Å, so its energy may be another form's.", "Energies are counted from the interstitial's lowest form, and the potential's values, in the same supercell, are in brackets. Those values, all of the potential's other figures below and the lengths of the hops come from structures that the potential relaxed and DFT didn't. The interstitial's hop calculated in r²SCAN is one from form A to form A, in which 3 atoms move, but not in step, by 1.71, 0.98 and 0.80 Å, with its saddle at 0.51 eV (0.45).", "DFT's steps broke off before they had settled the form that is 0.09 eV higher and the form that is 1.14 eV higher, so each of those energies is only the last step's, and is no result. The potential's own energies, on structures that it relaxed and DFT didn't, give 0.45 eV in this supercell. Taken as they stand, DFT's give a path along b at 0.51 eV. That figure comes from a run that broke down, so it is no result.", "In the supercell the potential has 0.45 eV for the saddle that limits its own easiest path, and on the same structures, with no atom moved, a second potential, PET-OMat, has 0.24 eV."]}, "run_times": {"this_property": ["The learned potential PET-MAD, relaxations and nudged elastic bands for an interstitial's hops, then single points of the smaller cell in PET-OMat (49 atoms, at least 20 paths, minima and saddles relaxed again with 289 atoms): 2.1 h on 16 vCPUs (AMD EPYC).", "The learned potential PET-MAD, finite-difference Hessian to precondition DFT's steps, 8 runs (49 atoms): 40 to 49 s each on 4 vCPUs (AMD EPYC), summing to 6.0 min.", "r²SCAN single point, 50 runs (49 atoms, 1 k-point, charged cell): 11 to 17 s each on 4 vCPUs (AMD EPYC), summing to 11 min.", "Together these used 35 vCPU-hours."]}}